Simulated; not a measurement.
{"formula": "Mn3RhN", "space_group": "Pm-3m", "property": "electric field gradients and quadrupole couplings", "method": {"name": "r²SCAN", "program": "dft", "known_error": "In our tests on 74 crystals, none a known magnet or with a U, 83 quadrupole couplings lay typically 10% from the measured ones, but small ones can be far off, and in four salts with nearly degenerate d orbitals Fe's Mössbauer splittings were mostly 1.6 to 3 times too large."}, "notes": ["The gradients are for atoms at rest. Vzz is the tensor's principal value of largest size. A coupling is the size of eQVzz/h, for the isotope's tabulated quadrupole moment Q (Stone, IAEA, INDC(NDS)-0833, 2021).", "The remaining notes are on the crystal's structure and ground state.", "r²SCAN can give a metal moments that are too large, or that the real one lacks, and can choose the wrong order.", "r²SCAN's large moments on Mn made several metals' volumes over 5% too large in our tests."], "caution": "Some of these results are doubtful; see the notes after them.", "values": {"sites": {"Mn": {"Vzz_1e21_V_per_m2": -5.03, "asymmetry": 0.03, "Vzz_axis": "along ⟨100⟩ (towards a neighbouring N)", "isotope": "55Mn", "quadrupole_coupling_size_MHz": 40.2, "highest_NQR_line_MHz": 12.0}, "Rh": {"Vzz_1e21_V_per_m2": 1.27, "asymmetry": 0.0}, "N": {"Vzz_1e21_V_per_m2": -0.07, "asymmetry": 0.0, "isotope": "14N", "quadrupole_coupling_size_MHz": 0.035, "highest_NQR_line_MHz": 0.026}}}, "structure": {"cell": {"a": 3.927}, "sites": [["Mn", "3c", 0, 0.5, 0.5], ["Rh", "1a", 0, 0, 0], ["N", "1b", 0.5, 0.5, 0.5]], "relaxed_in": "r²SCAN", "starting_structure": "a measured one from the Crystallography Open Database"}, "ground_state": {"method": "r²SCAN", "program": "dft", "energy_above_hull_meV_per_atom": 0, "magnetic_order": "antiferromagnetic"}, "notes_on_the_results": {"notes": ["By Löwdin's projections, Mn's d orbitals hold 5.53 electrons, and dxy + dx²−y² − (dxz + dyz)/2 − dz² is +0.10, with z along the axis of Vzz. These counts move charge from anions to cations, so they compare only between sites with like neighbours, and to about 0.03 electron. A positive imbalance makes Vzz more positive, but uneven p orbitals, which aren't counted, often outweigh it.", "At Rh and N, a coarser mesh of k-points may change the gradient by up to a quarter, or by 0.04 × 10²¹ V/m² where it is small.", "The gradients are those of the magnetic state, whose order, uneven filling of the orbitals or slight distortion can give a site a gradient or an asymmetry that the structure's symmetry forbids. Where it makes a site's atoms differ, the largest is given. Vzz runs from −5.03 to −4.11 at Mn. An NQR line leaves out the hyperfine field of that order, which would split it.", "The remaining notes are on the crystal's structure and ground state.", "Learned potentials relaxed some other structures of this formula and put them higher, and DFT didn't calculate them, so one may still be lower.", "In its magnetic order, a distortion strains the crystal by up to 1.2% and shifts atoms by up to 0.06 Å, which is averaged out in the structure that is given."]}, "run_times": {"this_property": ["r²SCAN single point with electric field gradients, 2 runs (10 atoms, spin-polarised): 26 s (1,536 k-points) and 35 s (3,150 k-points) on 16 vCPUs.", "r²SCAN single point (10 atoms, 1,024 k-points, spin-polarised): 20 s on 16 vCPUs (AMD EPYC).", "Together these used 22 vCPU-minutes."]}}